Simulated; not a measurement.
{"formula": "CsLaP4O12", "space_group": "P2_1", "property": "an insulator's band gap by Slater's half-occupation idea, a semilocal stand-in for GW", "method": {"name": "the DFT-1/2 method, starting from the crystal as relaxed in r²SCAN", "program": "VASP 6.6.1; Quantum ESPRESSO 7.5 for the free atoms' tabulated potentials", "run_in": "PBEsol-1/2", "in_general": "Ferreira, Marques and Teles's method (2008) adds to PBEsol the change in an atom's potential on losing half an electron, cut off to give the widest gap. It is self-consistent, without spin–orbit coupling. Against Tran and Blaha's measured gaps (2017), ours average 0.3 eV too wide for 32 semiconductors (at worst 1.0), and too narrow for five wide-gap oxides (0.5), seven wide-gap halides (1.0), and copper(I) oxide and halides (0.9). Quantum ESPRESSO's atomic code gives that change in the potential, and VASP the levels. Our own scripts trim the change, add it to the PAW data, choose the shells and radii, and find the band edges.", "caveats": ["Its base functional and its rule for d shells were kept here partly because the alternatives overshot measured gaps further, and this crystal may have been among those compared."]}, "structure": {"cell": {"a": 7.262, "b": 9.34, "c": 8.883, "beta": 99.41}, "sites": [["Cs", "2a", 0.173, 0.0025, 0.1777], ["La", "2a", 0.2968, 0.837, 0.6973], ["P", "2a", 0.1479, 0.4621, 0.5441], ["P", "2a", 0.1956, 0.41, 0.2278], ["P", "2a", 0.4158, 0.6111, 0.072], ["P", "2a", 0.4392, 0.2299, 0.6267], ["O", "2a", 0.0038, 0.8674, 0.8161], ["O", "2a", 0.0355, 0.8883, 0.4897], ["O", "2a", 0.1591, 0.5979, 0.6316], ["O", "2a", 0.2281, 0.4917, 0.3893], ["O", "2a", 0.2291, 0.5382, 0.1157], ["O", "2a", 0.2926, 0.3546, 0.6406], ["O", "2a", 0.3445, 0.2999, 0.2312], ["O", "2a", 0.3458, 0.0893, 0.5931], ["O", "2a", 0.3557, 0.6826, 0.924], ["O", "2a", 0.424, 0.783, 0.4676], ["O", "2a", 0.427, 0.0068, 0.9102], ["O", "2a", 0.4559, 0.7346, 0.1984]], "relaxed_in": "r²SCAN", "starting_structure": "a measured one from the Crystallography Open Database"}, "values": {"band_gap_in_PBEsol-1/2_in_eV": 7.82, "excess_of_the_least_direct_gap_over_the_band_gap_in_PBEsol-1/2_in_eV": 0}, "notes_on_the_results": {"notes": ["Band gap in PBEsol-1/2, by VASP, on the structure that r²SCAN gave: 7.82 eV, direct, at a point near k = (0.25, 0, 0.25). Here k is in the reciprocal axes of the conventional cell.", "In plain PBEsol, the valence top's projection on the atoms' orbitals is 98% O p. Half an electron was taken from O 2p.", "The radius was scanned on a coarser k-mesh, where plain PBEsol gives a gap of 5.29 eV. With O 2p's potential cut off at 1.24, 1.45 and 1.70 Å, the gap is 7.34, 7.81 and 7.42 eV, so 1.46 Å was taken, at the peak of a curve through those.", "With the correction, the projection is 98% O p at the valence top, and 97% La f at the conduction bottom.", "Band gap in r²SCAN itself, by our DFT code in the ground state: 6.07 eV, direct, at a point near k = (0.16, 0.22, 0.4)."]}, "run_times": {"this_calculation": ["VASP, PBEsol-1/2 ground state and band-edge search, with the coarser runs that choose the correction (36 atoms, 16 k-points): 62 min on 16 vCPUs (Intel Xeon)."]}}